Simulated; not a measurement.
{"formula": "LiInRh4O8", "space_group": "F-43m", "property": "second-order optical susceptibility", "method": {"name": "r²SCAN perturbation theory to third order, for the electrons at low frequency with the ions held", "program": "The DFT code, with our own scripts for the figures over directions", "known_error": "In our tests on CdTe, ZnGeP₂, GaAs and ZnO, whose gaps in r²SCAN are under 1.5 eV, the largest entries were 1.2, 1.2, 1.35 and 3.2 times those measured with infrared light (ZnO's by Zu et al., arXiv:2304.14532), and a smaller entry was far rougher."}, "notes": ["The response has local fields but no excitons, and keeps r²SCAN's own gap, which is about 0.9 eV on its k-mesh, though a mesh can miss the band edges.", "d is half of χ⁽²⁾, in Voigt's notation with x, y and z along a, b and c. Symmetry, and Kleinman's at low frequency, gives the entries that aren't listed, and all change sign in the inverted crystal.", "A powder's d is Kurtz and Perry's root mean square over orientations, which ignores phase matching. The largest d is a size, without its sign.", "A direction in square brackets is a lattice vector's.", "The remaining notes are on the crystal's structure and ground state.", "The gap of an oxide of Zn, Cd, In or tetravalent Sn in r²SCAN is often half the real one."], "values": {"powder_d_pm_per_V": 14.4, "largest_d_with_pump_and_harmonic_polarised_alike_pm_per_V": 19.6, "light_polarised_for_that_d": "along [111]", "d_pm_per_V": {"d14": 17.0}, "refractive_index": 2.694, "miller_ratio_pm_per_V": 0.059}, "structure": {"cell": {"a": 8.648}, "sites": [["Li", "4a", 0, 0, 0], ["In", "4c", 0.25, 0.25, 0.25], ["Rh", "16e", 0.6272, 0.6272, 0.6272], ["O", "16e", 0.3885, 0.3885, 0.3885], ["O", "16e", 0.8615, 0.8615, 0.8615]], "relaxed_in": "r²SCAN", "starting_structure": "a calculated one from the Materials Cloud three-dimensional crystals database, as copied in the data set Massive Atomic Diversity"}, "ground_state": {"method": "r²SCAN", "program": "dft", "energy_above_hull_meV_per_atom": 5, "magnetic_order": "none"}, "notes_on_the_results": {"notes": ["Miller's ratio is the powder's d over the cube of the mean linear susceptibility. The run bounds its own numerical error at 0.01 pm/V in an entry of d."]}, "run_times": {"this_property": ["r²SCAN DFPT Raman tensors and χ⁽²⁾ with their ground state (14 atoms, 4×4×4 k-mesh, 6×6×6 k-mesh for the density and further k-points of its own for the field's response): 1.7 min on 16 vCPUs (AMD EPYC)."]}}